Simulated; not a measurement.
{"formula": "CeEuTe6", "space_group": "Amm2", "property": "relaxed structure and formation energy", "method": {"name": "r²SCAN+rVV10", "program": "dft", "known_error": "On layered crystals in our tests, it missed measured formation enthalpies by 0.08 eV per atom and volumes by 1.9% on average. Its competing phases and elements may have used any of our builds. Put on one zero, their energies agreed within 0.13 meV per atom in nine of ten, but about one magnetic run in fifty ended in another state."}, "notes": ["A learned potential took the relaxation's first steps, and DFT finished it. No distortion of lower symmetry was looked for, except any that an order of spins or orbitals brings, so the crystal may be unstable against one.", "The values with spin–orbit coupling rest on a further run, with no atom moved and the spins started along c. All the others leave it out.", "The hull is built from a list of measured and predicted phases of these elements, in the same method. Most of those were relaxed by a learned potential and then loosely by DFT, which in a few left the potential's cell as it was.", "The states at the Fermi level are averaged over about 0.1 eV.", "A label such as Te1 counts that element's sites, in the structure's order.", "Our list of phases has no other structure of this formula, so none was compared.", "r²SCAN leaves the 4f electron of trivalent Ce at the Fermi level, which can make an insulator a metal. A partly filled 4f shell has several states in r²SCAN, and a calculation can end in one that is up to 0.1 eV per atom above the lowest. r²SCAN puts Eu's filled 4f levels too high, which narrows the gap of a compound of divalent Eu or closes it, and its volume can be 5% too small.", "r²SCAN+rVV10 can give a metal moments that are too large, or that the real one lacks, and can choose the wrong order.", "The moment on Ce is the spin alone, without the orbital moment, which opposes the spin and is usually larger."], "caution": "Some of these results are doubtful; see the notes after them.", "structure": {"cell": {"a": 4.371, "b": 4.368, "c": 26.209}, "sites": [["Ce", "2a", 0, 0, 0], ["Eu", "2b", 0.5, 0, 0.3404], ["Te", "2a", 0, 0, 0.2391], ["Te", "2a", 0, 0, 0.5969], ["Te", "2a", 0, 0, 0.8756], ["Te", "2b", 0.5, 0, 0.0972], ["Te", "2b", 0.5, 0, 0.467], ["Te", "2b", 0.5, 0, 0.74]], "relaxed_in": "r²SCAN+rVV10", "before_relaxation": {"source": "a guess, made by putting other elements into another crystal's structure, and relaxing or resizing it with learned potentials", "space_group": "Amm2", "cell": {"a": 4.399, "b": 4.399, "c": 26.912}, "sites": [["Ce", "2a", 0, 0, 0], ["Eu", "2b", 0.5, 0, 0.3463], ["Te", "2a", 0, 0, 0.2471], ["Te", "2a", 0, 0, 0.5953], ["Te", "2a", 0, 0, 0.8791], ["Te", "2b", 0.5, 0, 0.0952], ["Te", "2b", 0.5, 0, 0.4689], ["Te", "2b", 0.5, 0, 0.7471]]}}, "values": {"formation_energy_eV_per_atom": -1.076, "energy_above_hull_meV_per_atom": 13, "cohesive_energy_eV_per_atom": 3.8, "band_gap_eV": 0.0, "states_at_fermi_level_per_eV_per_atom": 0.77, "unenhanced_sommerfeld_coefficient_mJ_per_K2_per_mol_of_atoms": 1.82, "density_g_per_cm3": 7.02, "volume_Å3_per_atom": 31.28, "magnetic_order": "antiferromagnetic", "kind_of_order_is_decided_in_this_method": false, "net_moment_μB_per_formula_unit": 0.0, "formation_energy_with_spin_orbit_eV_per_atom": -1.08, "band_gap_with_spin_orbit_eV": 0.0, "states_at_fermi_level_with_spin_orbit_per_eV_per_atom": 0.85, "dimensions_of_bonding": 2, "is_polar": true, "nearest_neighbours_Å": {"Te–Te": 3.09, "Ce–Te": 3.21, "Eu–Te": 3.22}, "neighbours": {"Ce": "9 Te at 3.21 to 3.36 Å", "Eu": "9 Te at 3.22 to 3.44 Å", "Te1 and Te6": "4 Te at 3.09 Å and 2 Eu at 3.42 to 3.44 Å", "Te2 and Te4": "4 Te at 3.09 Å and 2 Ce at 3.35 to 3.36 Å", "Te3": "4 Eu at 3.22 Å and 1 Ce at 3.26 Å", "Te5": "4 Ce at 3.21 Å and 1 Eu at 3.32 Å"}, "lowest_mixture_of_other_formulas": [{"formula": "CeTe3", "space_group": "Cmcm", "share_of_atoms": 0.5, "formation_energy_eV_per_atom": -1.173, "structure_is_from": "the Materials Project"}, {"formula": "EuTe2", "space_group": "P4/nmm", "share_of_atoms": 0.375, "formation_energy_eV_per_atom": -1.341, "structure_is_by_analogy": true}, {"formula": "Te", "share_of_atoms": 0.125}], "energy_above_that_mixture_meV_per_atom": 13}, "notes_on_the_results": {"notes": ["Through its 9 Te, Ce shares faces with 4 Ce, edges with 4 Eu, and corners with 4 Ce. Through its 9 Te, Eu shares faces with 4 Eu, edges with 4 Ce, and corners with 4 Eu.", "The strongest bonds, judged by their lengths, form layers, and the shortest contact between those is Te–Te at 4.31 Å.", "The formation energy is relative to fcc Ce, distorted bcc Eu (antiferromagnetic in r²SCAN+rVV10) and trigonal Te.", "The magnetic order is undecided, since the lowest states are too close to rank with confidence."]}, "run_times": {"relaxation_and_ground_state": ["The learned potential PET-OMat, first guess at the structure, which DFT may not use (8 atoms): 10 s on 4 vCPUs (Intel Xeon).", "r²SCAN+rVV10 single point (8 atoms, 60 k-points, spin-polarised): 49 s on 4 vCPUs (Intel Xeon).", "r²SCAN+rVV10 single point, 9 runs (spin-polarised, light settings): from 12 s (8 atoms, 243 k-points) to 3.1 min (32 atoms, 60 k-points) on 16 vCPUs (Intel Xeon), summing to 6.6 min.", "r²SCAN+rVV10 relaxation, 5 runs (spin-polarised): from 68 s (8 atoms, 243 k-points, 7 steps) to 2.1 min (16 atoms, 240 k-points, 4 steps) on 16 vCPUs (Intel Xeon), summing to 8.2 min.", "r²SCAN+rVV10 single point, 3 runs (16 atoms, spin-polarised, light settings): from 2.2 min to 16 min (both of those: 100 k-points) on 16 vCPUs (Intel Xeon), summing to 31 min.", "r²SCAN+rVV10 single point with band energies (16 atoms, 240 k-points, bands at 114 k-points, spin-polarised): 3.7 min on 16 vCPUs (Intel Xeon).", "r²SCAN+rVV10 single point with density of states (16 atoms, 50 k-points, 400-point k-mesh for the density of states, spin-polarised): 1.7 min on 16 vCPUs (Intel Xeon).", "r²SCAN+rVV10+SOC single point with density of states (16 atoms, 50 k-points, 400-point k-mesh for the density of states): 1.9 min on 16 vCPUs (AMD EPYC).", "Together these used 14 vCPU-hours."]}}